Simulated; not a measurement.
{"series": "on hydroxylated monoclinic HfO₂(-111), with 2.3 terminal OH and 2.3 bridging OH per nm²: M(NtBu)₂(NMe₂)₂ binds at O–H and loses NMe₂ as HNMe₂", "what_changes": "the central atom M", "about": "These values are gathered from the members' own records, and the series may have further members that aren't given here. A pair of members is compared in the methods that have both. The methods disagree on it if two put it in opposite orders, each by more than any stated margin, and it's otherwise too close to tell if one is within that margin. Signs are counted likewise. A percentage is null where the mean size is within the margin. Agreement between methods doesn't show that they're right.", "quantities": [{"quantity": "the adsorption energy, in eV", "methods_and_checks": ["Plane-wave PAW DFT on slabs in the DFT code, with no zero-point terms. A learned potential proposed the structures, r²SCAN+rVV10 converged them, and any other method is a single point on those. This sort of step missed our check against measurements. Against 4 measured apparent activation energies, of silanes with silica's OH and of water with Al–CH₃, with zero-point terms added, r²SCAN+rVV10 was off by 0.27 eV on average (31% of their mean size), and too low in 2. On the same structures the error was 0.26 eV (30%) in HSE06-D3(BJ), 0.28 eV (33%) in rev-vdW-DF2, 0.48 eV (56%) in RPBE. Of 5 differences over 0.3 eV between those cases, r²SCAN+rVV10 had the right sign in 3, and was off by 0.45 eV (55%) on average. One reference was measured in supercritical CO₂, and one is our slope through two measured rates. No barrier of a metal precursor, or on a nitride, was checked. As a rough test of energies, one molecule's ligand exchanges in r²SCAN+rVV10 released this share of a whole cycle's measured heat, which includes the film's condensation: 72% for Al₂O₃. RPBE has no dispersion term, so can put a state that dispersion binds, as it does a large adsorbed molecule, far too high. The methods' agreement is therefore also counted without it."], "members": [{"member": "Mo", "note": "Its own record lists a doubt. Its largest rise ends at a product far above its lowest.", "r²SCAN+rVV10": -2.16, "HSE06-D3(BJ)": -2.23, "rev-vdW-DF2": -1.5, "RPBE": 1.84, "ωB97M-V": -2.45}, {"member": "W", "note": "Its own record lists a doubt. Its largest rise ends at a product far above its lowest.", "r²SCAN+rVV10": -2.05, "HSE06-D3(BJ)": -2.01, "rev-vdW-DF2": -1.42, "RPBE": 2.1, "ωB97M-V": -2.19}], "agreement": {"margin": 0.03, "all methods but RPBE": {"on_each_member's_sign": {"agree": 2, "disagree": 0}, "on_each_pair's_order": {"agree": 1, "disagree": 0}}, "all methods": {"on_each_member's_sign": {"agree": 0, "disagree": 2}, "on_each_pair's_order": {"agree": 1, "disagree": 0}}, "HSE06-D3(BJ) against r²SCAN+rVV10": {"on_each_member's_sign": {"agree": 2, "disagree": 0}, "on_each_pair's_order": {"agree": 1, "disagree": 0}, "mean_difference": -0.015, "mean_absolute_difference_as_percent_of_the_mean_size": 2.6, "mean_absolute_difference_in_changes_between_members_as_percent_of_their_mean_size": 100.0}, "rev-vdW-DF2 against r²SCAN+rVV10": {"on_each_member's_sign": {"agree": 2, "disagree": 0}, "on_each_pair's_order": {"agree": 1, "disagree": 0}, "mean_difference": 0.645, "mean_absolute_difference_as_percent_of_the_mean_size": 30.6, "mean_absolute_difference_in_changes_between_members_as_percent_of_their_mean_size": 27.3}, "ωB97M-V against r²SCAN+rVV10": {"on_each_member's_sign": {"agree": 2, "disagree": 0}, "on_each_pair's_order": {"agree": 1, "disagree": 0}, "mean_difference": -0.215, "mean_absolute_difference_as_percent_of_the_mean_size": 10.2, "mean_absolute_difference_in_changes_between_members_as_percent_of_their_mean_size": 136.4}, "RPBE against r²SCAN+rVV10": {"on_each_member's_sign": {"agree": 0, "disagree": 2}, "on_each_pair's_order": {"agree": 1, "disagree": 0}, "mean_difference": 4.08, "mean_absolute_difference_as_percent_of_the_mean_size": 193.6, "mean_absolute_difference_in_changes_between_members_as_percent_of_their_mean_size": 136.4}}}, {"quantity": "the reaction energy, in eV", "methods_and_checks": ["Plane-wave PAW DFT on slabs in the DFT code, with no zero-point terms. A learned potential proposed the structures, r²SCAN+rVV10 converged them, and any other method is a single point on those. This sort of step missed our check against measurements. Against 4 measured apparent activation energies, of silanes with silica's OH and of water with Al–CH₃, with zero-point terms added, r²SCAN+rVV10 was off by 0.27 eV on average (31% of their mean size), and too low in 2. On the same structures the error was 0.26 eV (30%) in HSE06-D3(BJ), 0.28 eV (33%) in rev-vdW-DF2, 0.48 eV (56%) in RPBE. Of 5 differences over 0.3 eV between those cases, r²SCAN+rVV10 had the right sign in 3, and was off by 0.45 eV (55%) on average. One reference was measured in supercritical CO₂, and one is our slope through two measured rates. No barrier of a metal precursor, or on a nitride, was checked. As a rough test of energies, one molecule's ligand exchanges in r²SCAN+rVV10 released this share of a whole cycle's measured heat, which includes the film's condensation: 72% for Al₂O₃. RPBE has no dispersion term, so can put a state that dispersion binds, as it does a large adsorbed molecule, far too high. The methods' agreement is therefore also counted without it."], "members": [{"member": "Mo", "note": "Its own record lists a doubt. Its largest rise ends at a product far above its lowest.", "r²SCAN+rVV10": -2.74, "HSE06-D3(BJ)": -2.8, "rev-vdW-DF2": -2.2, "RPBE": 0.06, "ωB97M-V": -2.83}, {"member": "W", "note": "Its own record lists a doubt. Its largest rise ends at a product far above its lowest.", "r²SCAN+rVV10": -2.76, "HSE06-D3(BJ)": -2.87, "rev-vdW-DF2": -2.21, "RPBE": 0.04, "ωB97M-V": -2.87}], "agreement": {"margin": 0.03, "all methods but RPBE": {"on_each_member's_sign": {"agree": 2, "disagree": 0}, "on_each_pair's_order": {"agree": 0, "disagree": 0, "too_close_to_tell": 1}}, "all methods": {"on_each_member's_sign": {"agree": 0, "disagree": 2}, "on_each_pair's_order": {"agree": 0, "disagree": 0, "too_close_to_tell": 1}}, "HSE06-D3(BJ) against r²SCAN+rVV10": {"on_each_member's_sign": {"agree": 2, "disagree": 0}, "on_each_pair's_order": {"agree": 0, "disagree": 0, "too_close_to_tell": 1}, "mean_difference": -0.085, "mean_absolute_difference_as_percent_of_the_mean_size": 3.1, "mean_absolute_difference_in_changes_between_members_as_percent_of_their_mean_size": null}, "rev-vdW-DF2 against r²SCAN+rVV10": {"on_each_member's_sign": {"agree": 2, "disagree": 0}, "on_each_pair's_order": {"agree": 0, "disagree": 0, "too_close_to_tell": 1}, "mean_difference": 0.545, "mean_absolute_difference_as_percent_of_the_mean_size": 19.8, "mean_absolute_difference_in_changes_between_members_as_percent_of_their_mean_size": null}, "ωB97M-V against r²SCAN+rVV10": {"on_each_member's_sign": {"agree": 2, "disagree": 0}, "on_each_pair's_order": {"agree": 0, "disagree": 0, "too_close_to_tell": 1}, "mean_difference": -0.1, "mean_absolute_difference_as_percent_of_the_mean_size": 3.6, "mean_absolute_difference_in_changes_between_members_as_percent_of_their_mean_size": null}, "RPBE against r²SCAN+rVV10": {"on_each_member's_sign": {"agree": 0, "disagree": 2}, "on_each_pair's_order": {"agree": 0, "disagree": 0, "too_close_to_tell": 1}, "mean_difference": 2.8, "mean_absolute_difference_as_percent_of_the_mean_size": 101.8, "mean_absolute_difference_in_changes_between_members_as_percent_of_their_mean_size": null}}}]}